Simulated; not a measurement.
{"formula": "CuHgH2F8", "space_group": "P-1", "property": "band gap", "method": {"name": "HSE06, without phonons or spin–orbit coupling", "program": "dft", "known_error": "In our tests HSE06 left no gap in two magnets that are measured to have one of about 1 eV or more."}, "notes": ["The calculation keeps the crystal's symmetry, so it could miss a gap that needs orbitals or charges to order, or atoms to pair.", "The remaining notes are on the crystal's structure and ground state.", "Without a U, r²SCAN+rVV10 can turn an insulating oxide or halide with moments into a metal.", "r²SCAN+rVV10 can give a metal moments that are too large, or that the real one lacks, and can choose the wrong order."], "caution": "The crystal's structure or ground state is in some doubt; see the notes after the results.", "values": {"band_gap_eV": 0.0, "sizes_of_the_largest_moments_within_atomic_spheres_μB": {"F": 0.1}}, "structure": {"cell": {"a": 3.403, "b": 4.99, "c": 8.95, "alpha": 105.03, "beta": 98.9, "gamma": 108.41}, "sites": [["Cu", "1a", 0, 0, 0], ["Hg", "1h", 0.5, 0.5, 0.5], ["H", "2i", 0.27, 0.2264, 0.765], ["F", "2i", 0.0676, 1.0199, 0.2031], ["F", "2i", 0.1512, 0.7803, 0.5272], ["F", "2i", 0.2488, 0.7393, 0.9687], ["F", "2i", 0.4903, 0.385, 0.7488]], "relaxed_in": "r²SCAN+rVV10", "starting_structure": "a calculated one from the Alexandria database"}, "ground_state": {"method": "r²SCAN+rVV10", "program": "dft", "energy_above_hull_meV_per_atom": 104, "band_gap_eV": 0.0, "band_gap_with_spin_orbit_eV": 0.0, "magnetic_order": "ferromagnetic", "kind_of_order_is_decided_in_this_method": false}, "notes_on_the_results": {"notes": ["Neither spin has a gap at the Fermi level in HSE06.", "The remaining notes are on the crystal's structure and ground state.", "The magnetic order is undecided, since the lowest states are too close to rank with confidence.", "The ground state's Fermi level lies about 0.5 eV below a gap of about 0.9 eV, with 1 hole between them for every 12 atoms."]}, "run_times": {"this_property": ["HSE06 single point with band energies (12 atoms, 128 k-points, bands at 8 k-points, spin-polarised): 4.3 min on 16 vCPUs (Intel Xeon).", "PBEsol+U single point (12 atoms, 24 k-points, spin-polarised): 10 s on 4 vCPUs (Intel Xeon).", "HSE06 single point (12 atoms, 128 k-points, spin-polarised): 60 s on 16 vCPUs (Intel Xeon).", "Together these used 86 vCPU-minutes."]}}